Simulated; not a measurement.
{"formula": "V4CrFe", "space_group": "C2/m", "property": "magnetic moments under pressure", "method": {"name": "r²SCAN, from cells of slightly less and more volume with the shape and atoms relaxed, at 0 K", "program": "dft", "known_error": "In our tests of r²SCAN on three strongly magnetic metals, the net moment's fall with pressure was within 12% of the measured one in two of them, but three times too small in YFe₂, and in 29 crystals whose d ln m/d ln V was 1 or more, another meta-GGA found no magnetic order in half, and typically differed by a factor of two in the rest."}, "notes": ["The remaining notes are on the crystal's structure and ground state.", "r²SCAN can give a metal moments that are too large, or that the real one lacks, and can choose the wrong order."], "caution": "The crystal's structure or ground state is in some doubt; see the notes after the results.", "values": {"log_moment_slope_with_log_volume": 9.74, "hydrostatic_bulk_modulus_GPa": 137}, "structure": {"cell": {"a": 9.303, "b": 2.923, "c": 5.802, "beta": 108.2}, "sites": [["V", "4i", 0.3368, 0, 0.6692], ["V", "4i", 0.3389, 0, 0.1683], ["Cr", "2a", 0, 0, 0], ["Fe", "2c", 0, 0, 0.5]], "relaxed_in": "r²SCAN", "starting_structure": "a guess, made by putting other elements into another crystal's structure, and relaxing or resizing it with learned potentials"}, "ground_state": {"method": "r²SCAN", "program": "dft", "energy_above_hull_meV_per_atom": 0, "magnetic_order": "antiferromagnetic", "kind_of_order_is_decided_in_this_method": false}, "notes_on_the_results": {"notes": ["With 2% less and more volume (steps of 0.02 in ln V), and the shape and atoms relaxed, in the same magnetic order, the pressure changes by +2.95 and −2.55 GPa, which is a bulk modulus of 137 GPa. Each 1% of volume changes a by 0.33%, b by 0.35% and c by 0.32%, and the angles too.", "The integral of the spin density's size, which is 0.94 μB per atom, changes by −20.28% when squeezed and by +18.70% when stretched, so d ln m/d ln V is 9.74.", "The remaining notes are on the crystal's structure and ground state.", "The magnetic order is undecided, since the lowest states are too close to rank with confidence."]}, "run_times": {"this_property": ["r²SCAN relaxation in a fixed cell, 7 runs (12 atoms, 594 k-points, spin-polarised): from 51 s (1 step) to 1.9 min (3 steps) on 16 vCPUs (Intel Xeon), summing to 11 min."]}}